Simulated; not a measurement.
{"material": "amorphous Tm₁O₁.₂₉N₀.₁₄ on Ge", "family": "amorphous insulators on silicon, germanium and other cubic channels", "design": {"channel": "Ge", "host": "Tm", "guest": null, "share": 0.5, "nitrogen": 0.1}, "what": "one periodic stack of amorphous Tm₁O₁.₂₉N₀.₁₄ and Ge(001), with two interfaces", "formula": "Tm51Ge88N9O79", "method": "A stack is periodic, with two abrupt interfaces on Ge(001), and has no native oxide, interlayer, hydrogen or fixed charge. The insulator has just enough extra anions to take the electrons of the faces' cut bonds. The insulator was melted and quenched between the faces by the learned potential PET-MAD, with every mass set to 25 u, under restraints that keep the channel whole, its back bonds free of anions, the anions apart and the film unpolarised. Then r²SCAN relaxed it for up to about eight steps at one k-point, with the channel's inner planes held, and lined up the two sides by the potentials at their atoms. The insulator's edges are medians over 6 cells of the glass alone, which PET-MAD quenched and r²SCAN relaxed. They are from PBE0 with 1/ε∞ of exact exchange, in one snapshot of PET-MAD's zero-point and 300 K vibrations. The channel's edges are HSE06's at r²SCAN's lattice, with the valence edge raised as spin–orbit coupling raises r²SCAN's. The code is our DFT code, but for the channel's lattice and spin–orbit shift and the glass's ε∞, which are VASP's.", "check_against_measurements": {"summary": "This method failed its check, against internal photoemission from one group on 12 channels and photoemission from seven groups on silicon. Between channels, a change in the insulator's conduction edge over the channel's valence edge was 0.68 eV off (root mean square), where 0.5 was allowed and predicting no change gives 0.70. A change of insulator was 0.69 eV off for electrons, against 0.64, and 0.87 for holes, against 0.92. Without silica, both were about twice as far off as predicting no change. Against internal photoemission, the conduction edges of insulators other than silica lay 0.5 eV too low on silicon, on average, and 0.5 eV too high on germanium. Barriers for holes were 0.7 eV too high on average, and Al₂O₃'s and HfO₂'s on silicon 0.9 to 2.3 eV too high. Nine of the alloy channels weren't compared, SiGe among them. The channel's gap, which the barrier for electrons subtracts, is unchecked, as are the density, the permittivity and the bonds.", "properties": {}}, "known_limit": "Where our DFT code holds a lanthanide's 4f shell in the core, it uses pslibrary's PAW files with an added f projector. That projector was set by agreement with VASP, so a repeat in VASP isn't wholly independent.", "caveats": ["The potential feels no long-range field, and it sets where the ions near the interface end up, and so the interface's dipole. Melting eight pairs again in r²SCAN moved their mean barriers by up to 0.7 eV, and the standard errors leave that out.", "A stack has a gap if r²SCAN gives it over 0.3 eV at its one k-point. The others are averaged in, and the mean is unsound if they are the majority.", "The learned potential treated Tm as Lu. DFT has Tm with its 4f shell in the core, so the edges leave out any 4f levels.", "By our own rule, a cell is partly crystallised if its cations' strongest Bragg peak is over half a perfect crystal's. Glassy ones have 0.15 to 0.4 of it, and some lie between.", "The hybrid's gaps of these glasses can miss those of real films by about 2 eV either way. Silica's is 9.9 eV against a measured 8.9 (Afanas'ev and Stesmans, 2000)."], "this_stack": {"electron_barrier_ev": 2.717, "hole_barrier_ev": 1.044, "r2scan_gap_at_one_k_point_ev": 0.051}, "mean_of_all_stacks": {"electron_barrier_ev": 2.286, "hole_barrier_ev": 1.475, "percent_with_a_gap": 50.0}, "partly_crystallised": false, "strongest_bragg_peak_of_the_cations": 0.27, "mean_atom_of_the_channel_faces": {"bonds_to_insulator_anions": 1.812, "bonds_to_insulator_cations": 0.0, "bonds_along_the_face": 0.125, "share_with_under_four_bonds": 0.062}, "largest_force_left_ev_angstrom": 0.578, "quench_ps": 13.8, "structure_from_learned_potential": {"lattice_angstrom": [[11.361, 0.0, 0.0], [0.0, 11.361, 0.0], [0.0, 0.0, 31.092]], "sites_fractional": [["Ge", 0.0322, 0.0335, 0.4565], ["Ge", 0.1957, 0.1974, 0.4572], ["Ge", 0.0103, 0.5276, 0.4463], ["Ge", 0.2143, 0.7193, 0.4659], ["Ge", 0.5146, 0.0408, 0.4586], ["Ge", 0.7391, 0.2398, 0.4632], ["Ge", 0.5234, 0.5164, 0.4526], ["Ge", 0.7314, 0.7284, 0.4532], ["Ge", 0.1284, 0.3715, 0.4119], ["Ge", 0.3662, 0.132, 0.4119], ["Ge", 0.133, 0.875, 0.4142], ["Ge", 0.3646, 0.6263, 0.4155], ["Ge", 0.6357, 0.3744, 0.411], ["Ge", 0.8749, 0.127, 0.414], ["Ge", 0.6203, 0.8839, 0.4155], ["Ge", 0.8682, 0.6308, 0.4031], ["Ge", 0.9969, 0.2524, 0.3662], ["Ge", 0.2519, 0.9984, 0.3659], ["Ge", 0.0039, 0.7591, 0.3654], ["Ge", 0.2527, 0.4981, 0.3664], ["Ge", 0.5001, 0.2531, 0.3669], ["Ge", 0.7506, 0.9999, 0.3676], ["Ge", 0.4953, 0.753, 0.3689], ["Ge", 0.7491, 0.4975, 0.3627], ["Ge", 0.125, 0.125, 0.3197], ["Ge", 0.375, 0.375, 0.3197], ["Ge", 0.125, 0.625, 0.3197], ["Ge", 0.375, 0.875, 0.3197], ["Ge", 0.625, 0.125, 0.3197], ["Ge", 0.875, 0.375, 0.3197], ["Ge", 0.625, 0.625, 0.3197], ["Ge", 0.875, 0.875, 0.3197], ["Ge", 0.0, 0.0, 0.274], ["Ge", 0.25, 0.25, 0.274], ["Ge", 0.0, 0.5, 0.274], ["Ge", 0.25, 0.75, 0.274], ["Ge", 0.5, 0.0, 0.274], ["Ge", 0.75, 0.25, 0.274], ["Ge", 0.5, 0.5, 0.274], ["Ge", 0.75, 0.75, 0.274], ["Ge", 0.125, 0.375, 0.2284], ["Ge", 0.375, 0.125, 0.2284], ["Ge", 0.125, 0.875, 0.2284], ["Ge", 0.375, 0.625, 0.2284], ["Ge", 0.625, 0.375, 0.2284], ["Ge", 0.875, 0.125, 0.2284], ["Ge", 0.625, 0.875, 0.2284], ["Ge", 0.875, 0.625, 0.2284], ["Ge", 0.0, 0.25, 0.1827], ["Ge", 0.25, 0.0, 0.1827], ["Ge", 0.0, 0.75, 0.1827], ["Ge", 0.25, 0.5, 0.1827], ["Ge", 0.5, 0.25, 0.1827], ["Ge", 0.75, 0.0, 0.1827], ["Ge", 0.5, 0.75, 0.1827], ["Ge", 0.75, 0.5, 0.1827], ["Ge", 0.125, 0.125, 0.137], ["Ge", 0.375, 0.375, 0.137], ["Ge", 0.125, 0.625, 0.137], ["Ge", 0.375, 0.875, 0.137], ["Ge", 0.625, 0.125, 0.137], ["Ge", 0.875, 0.375, 0.137], ["Ge", 0.625, 0.625, 0.137], ["Ge", 0.875, 0.875, 0.137], ["Ge", 0.0087, 0.994, 0.0872], ["Ge", 0.2503, 0.2467, 0.0884], ["Ge", 0.9999, 0.5005, 0.0903], ["Ge", 0.258, 0.7439, 0.0901], ["Ge", 0.4972, 0.0001, 0.0916], ["Ge", 0.7567, 0.2419, 0.0911], ["Ge", 0.4992, 0.5002, 0.0901], ["Ge", 0.7541, 0.7472, 0.09], ["Ge", 0.1317, 0.3844, 0.0444], ["Ge", 0.3633, 0.1049, 0.042], ["Ge", 0.1371, 0.8602, 0.0409], ["Ge", 0.3925, 0.6331, 0.0411], ["Ge", 0.6195, 0.3616, 0.0486], ["Ge", 0.8864, 0.1257, 0.0416], ["Ge", 0.6202, 0.8698, 0.0481], ["Ge", 0.8743, 0.6182, 0.0415], ["Ge", 0.9966, 0.2764, 0.9972], ["Ge", 0.2917, 0.9416, 0.9895], ["Ge", 0.0202, 0.724, 0.9937], ["Ge", 0.2467, 0.5212, 0.9964], ["Ge", 0.5061, 0.2228, 0.0022], ["Ge", 0.7284, 0.015, 0.0044], ["Ge", 0.5266, 0.7495, 0.9914], ["Ge", 0.7572, 0.4617, 0.001], ["Tm", 0.2036, 0.0337, 0.7085], ["N", 0.9985, 0.0059, 0.5107], ["O", 0.6861, 0.4733, 0.951], ["O", 0.3553, 0.4806, 0.6951], ["O", 0.523, 0.9609, 0.8764], ["O", 0.6089, 0.9347, 0.7809], ["O", 0.2995, 0.4709, 0.9469], ["O", 0.4448, 0.4495, 0.8689], ["Tm", 0.7498, 0.5841, 0.6511], ["O", 0.2155, 0.5806, 0.822], ["Tm", 0.7113, 0.7746, 0.7435], ["Tm", 0.8741, 0.9985, 0.8462], ["O", 0.558, 0.596, 0.6431], ["Tm", 0.9633, 0.6117, 0.7344], ["O", 0.461, 0.0163, 0.5105], ["Tm", 0.3666, 0.4729, 0.8097], ["O", 0.7747, 0.631, 0.897], ["O", 0.1256, 0.712, 0.7477], ["N", 0.4102, 0.218, 0.5853], ["N", 0.7271, 0.5955, 0.7202], ["O", 0.5295, 0.4587, 0.7727], ["O", 0.294, 0.1467, 0.8539], ["Tm", 0.036, 0.4961, 0.6367], ["Tm", 0.2307, 0.8454, 0.6396], ["O", 0.0612, 0.2464, 0.8109], ["Tm", 0.4691, 0.4036, 0.6376], ["O", 0.5031, 0.7062, 0.884], ["Tm", 0.2299, 0.6204, 0.6978], ["O", 0.5914, 0.1772, 0.781], ["O", 0.7962, 0.3181, 0.7782], ["Tm", 0.3833, 0.8473, 0.8995], ["O", 0.404, 0.5051, 0.5826], ["Tm", 0.575, 0.5667, 0.5575], ["N", 0.9582, 0.7956, 0.9485], ["O", 0.2117, 0.9627, 0.5827], ["O", 0.785, 0.2597, 0.517], ["Tm", 0.3699, 0.2932, 0.8938], ["O", 0.7615, 0.5721, 0.5655], ["O", 0.1329, 0.6182, 0.9717], ["O", 0.4965, 0.4522, 0.5032], ["Tm", 0.4288, 0.1044, 0.6469], ["O", 0.1998, 0.3782, 0.8717], ["O", 0.5664, 0.7603, 0.5562], ["O", 0.3741, 0.8639, 0.8157], ["O", 0.9772, 0.4801, 0.5714], ["O", 0.0175, 0.0415, 0.8834], ["O", 0.223, 0.2384, 0.5125], ["O", 0.7261, 0.7815, 0.6285], ["O", 0.2157, 0.4721, 0.5326], ["O", 0.2309, 0.1369, 0.6526], ["Tm", 0.9429, 0.2191, 0.7559], ["Tm", 0.6928, 0.2605, 0.8333], ["O", 0.8842, 0.3814, 0.976], ["N", 0.0805, 0.9037, 0.6804], ["O", 0.6268, 0.6219, 0.4742], ["Tm", 0.5929, 0.5445, 0.8957], ["O", 0.7318, 0.9669, 0.9503], ["O", 0.6191, 0.3987, 0.5917], ["Tm", 0.4422, 0.8765, 0.7381], ["O", 0.2361, 0.9659, 0.9366], ["Tm", 0.5749, 0.7969, 0.8294], ["Tm", 0.5208, 0.577, 0.7156], ["Tm", 0.7755, 0.7928, 0.9298], ["O", 0.8433, 0.414, 0.6414], ["O", 0.9257, 0.6439, 0.6656], ["Tm", 0.0668, 0.367, 0.5296], ["Tm", 0.2603, 0.6181, 0.5741], ["Tm", 0.8816, 0.6934, 0.8388], ["O", 0.8333, 0.168, 0.7032], ["O", 0.8084, 0.7578, 0.5005], ["O", 0.7528, 0.1215, 0.8712], ["O", 0.7078, 0.4358, 0.8568], ["Tm", 0.6084, 0.0934, 0.9136], ["Tm", 0.4619, 0.064, 0.8208], ["Tm", 0.9373, 0.8218, 0.6427], ["Tm", 0.709, 0.9808, 0.6499], ["O", 0.7161, 0.0051, 0.5346], ["O", 0.8185, 0.9119, 0.7027], ["Tm", 0.7979, 0.3799, 0.575], ["O", 0.9325, 0.4532, 0.4884], ["O", 0.8902, 0.7636, 0.7679], ["Tm", 0.4863, 0.2879, 0.7394], ["Tm", 0.9845, 0.9075, 0.744], ["O", 0.6015, 0.1656, 0.4768], ["Tm", 0.1936, 0.5671, 0.8969], ["N", 0.4161, 0.8539, 0.9705], ["O", 0.9198, 0.5333, 0.7946], ["O", 0.9413, 0.3288, 0.8735], ["O", 0.7354, 0.1855, 0.6016], ["O", 0.8571, 0.9637, 0.6052], ["Tm", 0.7058, 0.0661, 0.7431], ["Tm", 0.0505, 0.4323, 0.8291], ["Tm", 0.0849, 0.8804, 0.9055], ["O", 0.7068, 0.6728, 0.8105], ["Tm", 0.586, 0.1265, 0.5574], ["O", 0.6339, 0.1354, 0.9873], ["O", 0.366, 0.7655, 0.6012], ["O", 0.1206, 0.1987, 0.7277], ["Tm", 0.1928, 0.7802, 0.8106], ["O", 0.7764, 0.8502, 0.8653], ["O", 0.5221, 0.7175, 0.7642], ["N", 0.2638, 0.7717, 0.5176], ["O", 0.014, 0.2231, 0.5687], ["O", 0.466, 0.2298, 0.9479], ["O", 0.1692, 0.3575, 0.623], ["Tm", 0.4118, 0.8702, 0.5488], ["Tm", 0.219, 0.3214, 0.6878], ["Tm", 0.7446, 0.8378, 0.5603], ["O", 0.1445, 0.9745, 0.7733], ["O", 0.3993, 0.2625, 0.6804], ["O", 0.322, 0.3196, 0.7756], ["O", 0.2223, 0.7563, 0.8848], ["N", 0.1628, 0.6546, 0.6325], ["O", 0.877, 0.0499, 0.7796], ["Tm", 0.1943, 0.1714, 0.5901], ["O", 0.3688, 0.0704, 0.7563], ["Tm", 0.3647, 0.3601, 0.5391], ["O", 0.5907, 0.8718, 0.6945], ["Tm", 0.8732, 0.0977, 0.5573], ["Tm", 0.0825, 0.2136, 0.8861], ["Tm", 0.7246, 0.4978, 0.7831], ["Tm", 0.8555, 0.46, 0.9068], ["Tm", 0.7296, 0.2727, 0.6647], ["O", 0.0755, 0.2309, 0.9533], ["O", 0.0225, 0.8275, 0.8407], ["O", 0.0077, 0.5597, 0.88], ["Tm", 0.5213, 0.7792, 0.639], ["Tm", 0.0983, 0.8713, 0.541], ["O", 0.5967, 0.3856, 0.6901], ["O", 0.9664, 0.7694, 0.5721], ["O", 0.6053, 0.1207, 0.6837], ["O", 0.5443, 0.9802, 0.605], ["Tm", 0.2174, 0.1614, 0.7916], ["O", 0.3538, 0.9474, 0.6769], ["O", 0.3862, 0.7263, 0.6937], ["N", 0.0742, 0.6475, 0.478], ["O", 0.0914, 0.4766, 0.7048], ["Tm", 0.9205, 0.6224, 0.5321], ["O", 0.5275, 0.2061, 0.8648]]}, "structure_after_r2scan": {"lattice_angstrom": [[11.361, 0.0, 0.0], [0.0, 11.361, 0.0], [0.0, 0.0, 31.092]], "sites_fractional": [["Ge", 0.0373, 0.0413, 0.4564], ["Ge", 0.2003, 0.2013, 0.4548], ["Ge", 0.0052, 0.5251, 0.4441], ["Ge", 0.2205, 0.7027, 0.4643], ["Ge", 0.5169, 0.0438, 0.4594], ["Ge", 0.7425, 0.2405, 0.4642], ["Ge", 0.5308, 0.5207, 0.4544], ["Ge", 0.7345, 0.7355, 0.4524], ["Ge", 0.1263, 0.3715, 0.4104], ["Ge", 0.3699, 0.1314, 0.4115], ["Ge", 0.1337, 0.8736, 0.415], ["Ge", 0.3709, 0.6214, 0.4131], ["Ge", 0.639, 0.3758, 0.4121], ["Ge", 0.8757, 0.1266, 0.4131], ["Ge", 0.6219, 0.889, 0.4157], ["Ge", 0.8675, 0.6346, 0.4024], ["Ge", 0.9962, 0.2515, 0.3652], ["Ge", 0.2519, 0.997, 0.3659], ["Ge", 0.0061, 0.7602, 0.3652], ["Ge", 0.2512, 0.4974, 0.3654], ["Ge", 0.5021, 0.2539, 0.367], ["Ge", 0.7506, 0.0012, 0.3667], ["Ge", 0.4985, 0.7549, 0.3684], ["Ge", 0.7494, 0.4988, 0.3625], ["Ge", 0.125, 0.125, 0.3197], ["Ge", 0.375, 0.375, 0.3197], ["Ge", 0.125, 0.625, 0.3197], ["Ge", 0.375, 0.875, 0.3197], ["Ge", 0.625, 0.125, 0.3197], ["Ge", 0.875, 0.375, 0.3197], ["Ge", 0.625, 0.625, 0.3197], ["Ge", 0.875, 0.875, 0.3197], ["Ge", 0.0, 0.0, 0.274], ["Ge", 0.25, 0.25, 0.274], ["Ge", 0.0, 0.5, 0.274], ["Ge", 0.25, 0.75, 0.274], ["Ge", 0.5, 0.0, 0.274], ["Ge", 0.75, 0.25, 0.274], ["Ge", 0.5, 0.5, 0.274], ["Ge", 0.75, 0.75, 0.274], ["Ge", 0.125, 0.375, 0.2284], ["Ge", 0.375, 0.125, 0.2284], ["Ge", 0.125, 0.875, 0.2284], ["Ge", 0.375, 0.625, 0.2284], ["Ge", 0.625, 0.375, 0.2284], ["Ge", 0.875, 0.125, 0.2284], ["Ge", 0.625, 0.875, 0.2284], ["Ge", 0.875, 0.625, 0.2284], ["Ge", 0.0, 0.25, 0.1827], ["Ge", 0.25, 0.0, 0.1827], ["Ge", 0.0, 0.75, 0.1827], ["Ge", 0.25, 0.5, 0.1827], ["Ge", 0.5, 0.25, 0.1827], ["Ge", 0.75, 0.0, 0.1827], ["Ge", 0.5, 0.75, 0.1827], ["Ge", 0.75, 0.5, 0.1827], ["Ge", 0.125, 0.125, 0.137], ["Ge", 0.375, 0.375, 0.137], ["Ge", 0.125, 0.625, 0.137], ["Ge", 0.375, 0.875, 0.137], ["Ge", 0.625, 0.125, 0.137], ["Ge", 0.875, 0.375, 0.137], ["Ge", 0.625, 0.625, 0.137], ["Ge", 0.875, 0.875, 0.137], ["Ge", 0.0072, 0.9939, 0.0886], ["Ge", 0.2508, 0.2471, 0.0899], ["Ge", 0.9992, 0.5011, 0.0917], ["Ge", 0.2522, 0.7488, 0.0904], ["Ge", 0.4957, 0.9985, 0.0911], ["Ge", 0.7552, 0.2432, 0.0919], ["Ge", 0.5013, 0.4974, 0.0917], ["Ge", 0.7588, 0.7413, 0.0913], ["Ge", 0.1254, 0.3794, 0.0465], ["Ge", 0.3624, 0.1095, 0.0426], ["Ge", 0.1285, 0.8621, 0.0408], ["Ge", 0.372, 0.6119, 0.0441], ["Ge", 0.6209, 0.3637, 0.0492], ["Ge", 0.8858, 0.1262, 0.0438], ["Ge", 0.637, 0.8723, 0.049], ["Ge", 0.8755, 0.6155, 0.042], ["Ge", 0.9945, 0.2714, 0.9994], ["Ge", 0.2734, 0.9592, 0.991], ["Ge", 0.0077, 0.7288, 0.9942], ["Ge", 0.2252, 0.5142, 0.9953], ["Ge", 0.5078, 0.2259, 0.0057], ["Ge", 0.7355, 0.0179, 0.0043], ["Ge", 0.4819, 0.7695, 0.0105], ["Ge", 0.7563, 0.4638, 0.0023], ["Tm", 0.2177, 0.0344, 0.7106], ["N", 0.9978, 0.0101, 0.5094], ["O", 0.6871, 0.4863, 0.9532], ["O", 0.3412, 0.4999, 0.6967], ["O", 0.5173, 0.9807, 0.8847], ["O", 0.5973, 0.9578, 0.7904], ["O", 0.28, 0.4616, 0.9467], ["O", 0.4448, 0.4707, 0.8714], ["Tm", 0.7403, 0.5844, 0.6509], ["O", 0.2287, 0.6037, 0.8225], ["Tm", 0.7247, 0.7845, 0.7333], ["Tm", 0.8757, 0.995, 0.8435], ["O", 0.5524, 0.6263, 0.6482], ["Tm", 0.9448, 0.6086, 0.736], ["O", 0.4677, 0.0184, 0.5119], ["Tm", 0.3527, 0.4701, 0.8118], ["O", 0.7964, 0.6328, 0.9026], ["O", 0.1011, 0.7231, 0.7539], ["N", 0.4132, 0.2391, 0.5895], ["N", 0.7336, 0.5951, 0.7222], ["O", 0.5171, 0.4645, 0.7743], ["O", 0.2863, 0.16, 0.8576], ["Tm", 0.0294, 0.4958, 0.6385], ["Tm", 0.242, 0.882, 0.6328], ["O", 0.0442, 0.2354, 0.8099], ["Tm", 0.4496, 0.4078, 0.6402], ["O", 0.5468, 0.7367, 0.9001], ["Tm", 0.215, 0.652, 0.7013], ["O", 0.5738, 0.1901, 0.7851], ["O", 0.7858, 0.307, 0.773], ["Tm", 0.3904, 0.853, 0.9025], ["O", 0.4056, 0.5114, 0.5842], ["Tm", 0.573, 0.5827, 0.5641], ["N", 0.9427, 0.8072, 0.9518], ["O", 0.2271, 0.9413, 0.5676], ["O", 0.7868, 0.2613, 0.5181], ["Tm", 0.376, 0.3106, 0.8966], ["O", 0.7614, 0.58, 0.5676], ["O", 0.1221, 0.6207, 0.9728], ["O", 0.5068, 0.4646, 0.5064], ["Tm", 0.4385, 0.1118, 0.6493], ["O", 0.2125, 0.3912, 0.8629], ["O", 0.572, 0.7734, 0.5588], ["O", 0.3843, 0.8599, 0.8258], ["O", 0.9732, 0.4759, 0.5714], ["O", 0.0126, 0.0428, 0.8855], ["O", 0.229, 0.2515, 0.5081], ["O", 0.729, 0.792, 0.6313], ["O", 0.2095, 0.4625, 0.5453], ["O", 0.2339, 0.0815, 0.6427], ["Tm", 0.9342, 0.2034, 0.7513], ["Tm", 0.6945, 0.2584, 0.834], ["O", 0.882, 0.3763, 0.9793], ["N", 0.1041, 0.8865, 0.6837], ["O", 0.6261, 0.6344, 0.4727], ["Tm", 0.6123, 0.5539, 0.8883], ["O", 0.7331, 0.9749, 0.9505], ["O", 0.6283, 0.4206, 0.6053], ["Tm", 0.4525, 0.8884, 0.7421], ["O", 0.2307, 0.9797, 0.9374], ["Tm", 0.586, 0.8019, 0.8303], ["Tm", 0.5085, 0.5901, 0.7178], ["Tm", 0.7503, 0.7986, 0.9244], ["O", 0.8486, 0.4145, 0.6445], ["O", 0.9199, 0.6406, 0.6659], ["Tm", 0.0641, 0.3665, 0.5258], ["Tm", 0.2593, 0.6249, 0.5781], ["Tm", 0.8821, 0.6861, 0.8406], ["O", 0.8177, 0.1487, 0.697], ["O", 0.8123, 0.7609, 0.4996], ["O", 0.7526, 0.1176, 0.8705], ["O", 0.7294, 0.4194, 0.8638], ["Tm", 0.6121, 0.1092, 0.9168], ["Tm", 0.4616, 0.0717, 0.8257], ["Tm", 0.9594, 0.8097, 0.6411], ["Tm", 0.7506, 0.0029, 0.6534], ["O", 0.7255, 0.0104, 0.5371], ["O", 0.8575, 0.8916, 0.6962], ["Tm", 0.7974, 0.3835, 0.5778], ["O", 0.9254, 0.4547, 0.4865], ["O", 0.8703, 0.7657, 0.7744], ["Tm", 0.4802, 0.2931, 0.7381], ["Tm", 0.9952, 0.8903, 0.7465], ["O", 0.6043, 0.1684, 0.4764], ["Tm", 0.1942, 0.5733, 0.8934], ["N", 0.4029, 0.8645, 0.9775], ["O", 0.9081, 0.5279, 0.7967], ["O", 0.9646, 0.3282, 0.8811], ["O", 0.741, 0.1935, 0.6037], ["O", 0.8793, 0.966, 0.6052], ["Tm", 0.6808, 0.0783, 0.7461], ["Tm", 0.0401, 0.4197, 0.8291], ["Tm", 0.0789, 0.8824, 0.9088], ["O", 0.6791, 0.6336, 0.8287], ["Tm", 0.5934, 0.1254, 0.5592], ["O", 0.6329, 0.1346, 0.9921], ["O", 0.3747, 0.7736, 0.6033], ["O", 0.1178, 0.1905, 0.7262], ["Tm", 0.1958, 0.7914, 0.8147], ["O", 0.7676, 0.8483, 0.8608], ["O", 0.5571, 0.7389, 0.7637], ["N", 0.2735, 0.7464, 0.5158], ["O", 0.0236, 0.2302, 0.5688], ["O", 0.4701, 0.2432, 0.9519], ["O", 0.1633, 0.3567, 0.6374], ["Tm", 0.4031, 0.8659, 0.5448], ["Tm", 0.2117, 0.3513, 0.7046], ["Tm", 0.7539, 0.841, 0.5622], ["O", 0.1468, 0.9744, 0.7762], ["O", 0.3692, 0.2626, 0.6827], ["O", 0.3013, 0.3241, 0.7711], ["O", 0.2237, 0.7642, 0.8891], ["N", 0.1514, 0.6757, 0.6332], ["O", 0.8668, 0.0428, 0.7765], ["Tm", 0.2003, 0.2089, 0.5985], ["O", 0.3637, 0.0668, 0.7605], ["Tm", 0.369, 0.3671, 0.5381], ["O", 0.6135, 0.9195, 0.701], ["Tm", 0.8844, 0.1023, 0.5581], ["Tm", 0.0967, 0.2026, 0.8899], ["Tm", 0.7141, 0.4948, 0.7825], ["Tm", 0.866, 0.4585, 0.911], ["Tm", 0.7158, 0.2884, 0.6665], ["O", 0.0807, 0.2227, 0.9579], ["O", 0.0186, 0.8286, 0.8445], ["O", 0.013, 0.5602, 0.8779], ["Tm", 0.533, 0.8148, 0.6398], ["Tm", 0.0978, 0.8604, 0.5313], ["O", 0.5789, 0.4027, 0.6921], ["O", 0.968, 0.7687, 0.5677], ["O", 0.5846, 0.1607, 0.6924], ["O", 0.5635, 0.9995, 0.6101], ["Tm", 0.2101, 0.1617, 0.7938], ["O", 0.382, 0.9444, 0.6769], ["O", 0.3781, 0.7357, 0.7107], ["N", 0.0807, 0.635, 0.4772], ["O", 0.0834, 0.495, 0.7097], ["Tm", 0.9165, 0.6182, 0.5312], ["O", 0.5284, 0.2206, 0.8684]]}, "definitions": "The barrier for holes is the channel's valence edge less the insulator's, and that for electrons is the insulator's conduction edge less the channel's. By our own rule, the glass's valence edge passes over one filled level for every 20 anions, which in oxides usually puts it 0.2 to 0.7 eV under the highest, and with nitrogen can put it further. Its conduction edge passes over up to as many empty levels that are spread over fewer than ten atoms.", "run_times": ["r²SCAN and HSE06 on the channel's crystal in our DFT code (8 atoms): 44 s on 16 vCPUs (Intel Xeon).", "melt, quench and vibrations of the glass with PET-MAD, 6 runs (102 atoms): 1,626 to 2,265 s each on 4 vCPUs (AMD EPYC).", "r²SCAN relaxation of the glass in our DFT code, 6 runs (102 atoms): 240 to 952 s each on 16 vCPUs (AMD EPYC, Intel Xeon).", "levels of the glass in our DFT code, once with HSE06 and twice with dielectric-dependent PBE0, 6 runs (102 atoms): 268 to 983 s each on 16 vCPUs (AMD EPYC, Intel Xeon).", "melt and quench of the insulator on the channel with PET-MAD, 10 runs (227 atoms): 635 to 1,503 s each on 16 vCPUs (AMD EPYC, Intel Xeon).", "r²SCAN relaxation of the stack in our DFT code, 10 runs (227 atoms): 363 to 1,202 s each on 16 vCPUs (AMD EPYC, Intel Xeon)."]}